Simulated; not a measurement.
{"formula": "Pd13S3", "space_group": "Fd-3m", "property": "electric field gradients and quadrupole couplings", "method": {"name": "r²SCAN", "program": "dft", "known_error": "In our tests on 74 crystals, 83 quadrupole couplings of various elements lay typically 10% from the measured ones, and within 25% four times in five, though small ones can be far off."}, "caution": "Some of these results are doubtful; see the notes after them.", "values": {"sites": null}, "structure": {"origin_choice": 2, "cell": {"a": 12.384}, "sites": [["Pd", "8a", 0.125, 0.125, 0.125], ["Pd", "16d", 0.5, 0.5, 0.5], ["Pd", "32e", 0.2716, 0.2716, 0.2716], ["Pd", "48f", 0.3473, 0.125, 0.125], ["S", "8b", 0.375, 0.375, 0.375], ["S", "16c", 0, 0, 0]], "relaxed_in": "r²SCAN", "starting_structure": "a guess, made by putting other elements into another crystal's structure, and relaxing or resizing it with learned potentials"}, "ground_state": {"method": "r²SCAN", "program": "dft", "energy_above_hull_meV_per_atom": 96, "magnetic_order": "none"}, "notes_on_the_results": {"notes": ["The gradients are for atoms at rest. Vzz is the tensor's principal value of largest size, in 10²¹ V/m², and η its asymmetry. C_Q is the size of eQVzz/h, for ³³S, which has spin 3/2 and Q = −69.4 mb (Stone, IAEA, INDC(NDS)-0833, 2021). A site's number counts its element's sites in the structure's order. None is given as a value, since a gradient at S didn't settle.", "S1 has no gradient.", "The gradient at S2 didn't settle, since its Vzz of about +0.67 changes by 0.30 on a coarser mesh of k-points.", "Vzz at other sites: Pd1 0 by symmetry, Pd2 +8.97, Pd3 +8.81, Pd4 +6.56. Vzz at Pd2, Pd3 and Pd4 is unsure, since it's what is left of large parts that cancel, on which our codes have disagreed.", "At another element's site that isn't called unsure, a coarser mesh of k-points may change the gradient by up to a quarter, or by 0.04 × 10²¹ V/m² where it is small."]}, "run_times": {"this_property": ["r²SCAN single point with electric field gradients (32 atoms, 6×6×6 k-mesh): 25 s on 16 vCPUs (Intel Xeon).", "r²SCAN single point with electric field gradients (32 atoms, 5×5×5 k-mesh): 49 s on 4 vCPUs (Intel Xeon).", "Together these used 9.9 vCPU-minutes."]}}